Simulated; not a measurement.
{"formula": "AgPN2", "space_group": "I-42d", "property": "relaxed structure and formation energy", "method": {"name": "r²SCAN", "program": "dft", "known_error": "On compounds other than oxides and halides in our tests, it missed measured formation enthalpies by 0.06 eV per atom and volumes by 1.6% on average. Its competing phases and elements may have used one too. Put on one zero, their energies agreed within 0.13 meV per atom in nine of ten, but about one magnetic run in fifty ended in another state."}, "notes": ["A learned potential took the relaxation's first steps, and DFT finished it. No distortion of lower symmetry was looked for, except any that an order of spins or orbitals brings, so the crystal may be unstable against one.", "The hull is built from a list of measured and predicted phases of these elements, in the same method. Most of those were relaxed by a learned potential and then loosely by DFT, which in a few left the potential's cell as it was.", "In our tests the cohesive energies of 22 transition metals missed by 0.4 eV per atom on average, and a compound carries its elements' errors in proportion.", "The formation energy is relative to fcc Ag, black P (measured enthalpies usually start from red P or else from white P, which lies higher) and N₂ molecules.", "Our list of phases has no other structure of this formula, so none was compared.", "The gap in r²SCAN is typically 20 to 30% too narrow, by our tests."], "values": {"formation_energy_eV_per_atom": -0.169, "energy_above_hull_meV_per_atom": 114, "cohesive_energy_eV_per_atom": 4.13, "band_gap_eV": 2.36, "gap_is_direct": false, "least_direct_gap_eV": 3.1, "density_g_per_cm3": 6.28, "volume_Å3_per_atom": 11.03, "magnetic_order": "none", "dimensions_of_bonding": 3, "is_polar": false, "nearest_neighbours_Å": {"P–N": 1.64, "Ag–N": 2.4}, "neighbours": {"Ag": "4 N at 2.40 Å and 4 Ag at 3.06 Å", "P": "4 N at 1.64 Å", "N": "2 P at 1.64 Å (138° apart) and 2 Ag at 2.40 Å"}, "lowest_mixture_of_other_formulas": [{"formula": "P3N5", "space_group": "C2/c", "share_of_atoms": 0.667, "formation_energy_eV_per_atom": -0.421, "structure_is_from": "the Materials Project"}, {"formula": "Ag", "share_of_atoms": 0.25}, {"formula": "N2", "space_group": "Pa-3", "share_of_atoms": 0.083, "formation_energy_eV_per_atom": -0.016, "structure_is_from": "the Materials Project"}], "energy_above_that_mixture_meV_per_atom": 114}, "structure": {"cell": {"a": 4.868, "c": 7.447}, "sites": [["Ag", "4a", 0, 0, 0], ["P", "4b", 0, 0, 0.5], ["N", "8d", 0.3785, 0.25, 0.125]], "relaxed_in": "r²SCAN", "before_relaxation": {"source": "a calculated one from the Alexandria database", "space_group": "I-42d", "cell": {"a": 4.898, "c": 7.525}, "sites": [["Ag", "4a", 0, 0, 0], ["P", "4b", 0, 0, 0.5], ["N", "8d", 0.3786, 0.25, 0.125]]}}, "notes_on_the_results": {"notes": ["Through its 4 N, Ag shares corners with 4 Ag (Ag–N–Ag 79°) and 8 P. Through its 4 N, P shares corners with 8 Ag and 4 P (P–N–P 138°).", "No moments survive from a start with parallel spins.", "The band gap is indirect, from a point near k = (0.37, 0.37, 0) to Γ. The least direct gap lies at Γ. Here k is in the reciprocal axes of the conventional cell."]}, "run_times": {"relaxation_and_ground_state": ["The learned potential PET-MAD, first guess at the structure, which DFT may not use (8 atoms): 13 s on 4 vCPUs (AMD EPYC).", "r²SCAN single point, 2 runs (8 atoms): 7 s (5×5×5 k-mesh, spin-polarised) and 10 s (432 k-points) on 4 vCPUs (AMD EPYC).", "r²SCAN relaxation (8 atoms, 5×5×5 k-mesh, 5 steps): 8 s on 4 vCPUs (AMD EPYC).", "r²SCAN single point with band energies, 2 runs (8 atoms, 5×5×5 k-mesh): 5 s (bands at 11 k-points) and 9 s (bands at 71 k-points) on 4 vCPUs (AMD EPYC).", "Together these used 3.5 vCPU-minutes."]}}